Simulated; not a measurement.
{"formula": "GeO2", "space_group": "P3_121", "property": "orbital make-up of the electronic states", "method": {"name": "r²SCAN, with Löwdin's projections of the states", "program": "our DFT code", "known_error": "In our tests on 61 crystals, our DFT code and VASP agreed within 0.05 eV on a centre and 1 point on a share nine times in ten, but another choice of orbitals often changes a share by 10 to 60% of itself, and typically moves a centre by 0.1 eV, or by 0.3 for an early metal's d and 0.7 for a metal's p."}, "notes": ["Our DFT code projects the states on free atoms' orbitals, made orthogonal by Löwdin's method, and our own script averages over energy, so counts and shares are approximate.", "A shell's centre is the mean energy of the middle 80% of its filled states, over all its element's atoms, and its marks are the means around their 10% and 90% points. Its count includes its share of the bonds, so a formally empty shell has one too.", "What a shell has below the lowest energy that is counted, as in the 2s bands of N, O and F, is left out, so its count can be short.", "Energies are from the valence-band top, and states are counted down to −12 eV, or −17 for Ge 4s. A shell may have gaps between its marks, so its centre is a mean and needn't be a level. Weight in a distant band can pull a mark far out, and the centre too.", "The shares of the highest filled and the lowest empty state are means over any states that are degenerate with them. Those within 0.3 eV can differ, since a flatter band nearby can outweigh that state.", "The rest of the states lies in shells that aren't named, such as most elements' outer s, or in no orbital, as between the atoms.", "The remaining notes are on the crystal's structure and ground state.", "A real form can lie above another if it is made at high pressure or temperature. DFT can also misrank two forms, as r²SCAN puts rutile above anatase, and hcp Co above bcc.", "The gap in r²SCAN is typically 20 to 30% too narrow, by our tests."], "values": {"filled_shells": {"Ge 4s": {"electrons_per_atom": 0.5, "centre_eV": -7.15, "lower_mark_eV": -8.4, "upper_mark_eV": -4.4}, "Ge 4p": {"electrons_per_atom": 0.9, "centre_eV": -3.71, "lower_mark_eV": -5.9, "upper_mark_eV": -1.5}, "O 2p": {"electrons_per_atom": 5.0, "centre_eV": -1.9, "lower_mark_eV": -5.8, "upper_mark_eV": -0.2}}, "shares_within_0.3_eV_of_the_valence_band_top_percent": {"O 2p": 98, "Ge 4p": 1, "the rest": 1}, "shares_within_0.3_eV_of_the_conduction_band_bottom_percent": {"Ge 4s": 57, "O 2p": 19, "Ge 4p": 3, "the rest": 22}, "shares_of_the_highest_filled_state_percent": {"O 2p": 99, "the rest": 1}, "shares_of_the_lowest_empty_state_percent": {"Ge 4s": 60, "O 2p": 17, "the rest": 22}}, "structure": {"cell": {"a": 4.988, "c": 5.675}, "sites": [["Ge", "3a", 0.451, 0, "1/3"], ["O", "6c", 0.093, 0.6968, 0.4232]], "relaxed_in": "r²SCAN", "starting_structure": "a measured one from the Crystallography Open Database"}, "ground_state": {"method": "r²SCAN", "program": "our DFT code", "energy_above_hull_meV_per_atom": 58, "magnetic_order": "none"}, "notes_on_the_results": {"notes": ["The remaining notes are on the crystal's structure and ground state.", "The crystal lies 58 meV per atom above another structure of this formula, one from the Materials Project in space group P4_2/mnm."]}, "run_times": {"this_property": ["Our DFT code, r²SCAN single point with density of states (9 atoms, 180 k-points, 1,690-point k-mesh for the density of states): 12 s on 16 vCPUs (Intel Xeon)."]}}